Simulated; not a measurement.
{"formula": "LiRhTiO4", "space_group": "Imma", "property": "refractive index and optical absorption", "method": {"name": "r²SCAN by independent particles, moved to HSE06's gap, without excitons, local fields, phonons or spin–orbit coupling", "program": "dft", "known_error": "In our tests on 54 crystals with direct gaps over 1.2 eV, it missed the refractive index measured below the gap by 3% on average, while Abbe numbers were about a quarter too high, and absorption near the edge was often only half the measured."}, "notes": ["If this gap lies between the filled and the empty d levels of Rh, excitations within that shell can absorb light far below it.", "The onsets share the error of HSE06's gap. In our tests on 13 compounds of Ru, Rh or Os without moments, to which it gave under 2.3 eV, HSE06's gap was always wider than the measured one, by 0.35 eV on average.", "Coordinates of k are in the reciprocal axes of the conventional cell.", "The remaining notes are on the crystal's structure and ground state.", "In our tests on compounds of Rh, Ir, Pd, Pt or Au with oxygen or a halogen, the gap in r²SCAN was typically 30 to 50% narrower than HSE06's, which may itself be too wide."], "structure": {"cell": {"a": 5.918, "b": 6.11, "c": 8.186}, "sites": [["Li", "4e", 0, 0.25, 0.6296], ["Rh", "4a", 0, 0, 0], ["Ti", "4c", 0.25, 0.25, 0.25], ["O", "8h", 0, 0.0346, 0.2504], ["O", "8i", 0.2295, 0.25, 0.0106]], "relaxed_in": "r²SCAN", "starting_structure": "a calculated one from the Materials Project"}, "values": {"refractive_index_at_long_wavelengths": 2.31, "electronic_permittivity": 5.35, "refractive_index_at_589_nm": 2.43, "refractive_index_at_589_nm_by_polarisation": {"along a": 2.38, "along b": 2.47, "along c": 2.44}, "birefringence_at_long_wavelengths": 0.063, "birefringence_at_589_nm": 0.086, "abbe_number": 13, "onset_of_direct_absorption_at_1_per_μm_eV": 2.94, "onset_above_band_gap_eV": 0.18, "onset_of_direct_absorption_at_10_per_μm_eV": 3.37, "direct_absorption_at_589_nm_per_μm": 0, "efficiency_of_an_ideal_solar_cell_0.5_μm_thick_by_direct_absorption_percent": 5.3}, "ground_state": {"method": "r²SCAN", "program": "dft", "energy_above_hull_meV_per_atom": 0, "magnetic_order": "none"}, "notes_on_the_results": {"notes": ["Every transition is moved up by 1.37 eV, which makes the least direct gap 2.76 eV, as in HSE06. That is also its band gap.", "The transition across r²SCAN's least direct gap, at the zone-boundary point k = (0, 0, 1), is weak: its Kane energy 2|p|²/m is 0.04 eV, as a mean over polarisations (0.13 along a, 0.00 along b and 0.00 along c). The first transition at that point whose mean Kane energy is 1 eV or more lies 2.80 eV higher.", "Some polarisation reaches 1 per μm at 2.81 eV, and at 3.16 eV all of them do, a spread of 0.35 eV. By axis, it is first reached at 2.81 eV along a, 3.16 eV along b and 2.92 eV along c.", "Up to 10 eV, the mean ε₂, smoothed by 0.1 eV, has peaks of 3.6 at 4.4 eV, 10 at 7.2 eV and 7.7 at 9.0 eV.", "Sunlight (AM1.5G) offers 3.5 mA/cm² above the band gap of 2.76 eV, of which a film 500 nm thick on a mirror, with no reflection at its front, absorbs 2.4. With only the radiative loss of a perfect absorber with that gap, a film's efficiency would be 5.3%."]}, "run_times": {"this_property": ["HSE06 single point with band energies (14 atoms, 5×5×5 k-mesh, bands at 6 k-points): 40 s on 16 vCPUs (Intel Xeon).", "r²SCAN single point with independent-particle optics (14 atoms, 5×5×5 k-mesh, 112 bands, k·p interpolation between the k-points): 34 s on 4 vCPUs (AMD EPYC).", "r²SCAN single point with independent-particle optics (14 atoms, 5×5×5 k-mesh, 1 k-point for the optics, 38 empty bands): 18 s on 4 vCPUs (Intel Xeon).", "Together these used 14 vCPU-minutes."]}}